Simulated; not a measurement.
{"material": "amorphous SiO₂/largely crystalline HfO₂ with an oxide layer of 75% P and 25% Zr", "family": "dipole layers between amorphous silica and largely crystalline hafnia", "design": {"dopant": "Zr", "codopant": "P", "share": 75}, "added_cations_1e14_per_cm2": {"P": 5.44, "Zr": 1.81}, "method": "Learned potentials made this structure. NEP89 quenched the two films, and PET-MAD relaxed them, and then, with every mass set to 25 u, melted the middle of the stack at 5000 K, held it at 3200 K for 4.5 ps, cooled it to 1400 K in 9 ps and then to 100 K, and relaxed it. r²SCAN at 500 eV (PAW, Γ point, dipole correction) then relaxed it for up to 12 steps, towards 0.12 eV/Å. Atoms tagged 0 stayed where the potentials put them, and those tagged 2 moved as one body. The undoped stacks' and crystalline oxides' values were calculated beforehand in the DFT code, with the same PAW files. A threshold shift is the vacuum step of a blank, which is the same stack with a layer of HfO₂, less this stack's. In trials with P alone, no chain of bonds joined the silica to the hafnia in 3 of 16 cells. The shift of such a cell is that of two separate faces with the oxide between them, and not of a bonded gate stack.", "check_against_measurements": "This method missed its check: for six elements, differences between mean shifts were 0.32 V off, where 0.25 was allowed and predicting no change gives 0.44. That supports a large change's direction, and not its size. The other quantities are unchecked. No measured shift was compared for P. No measured shift was compared for Zr.", "limits": "There is no silicon channel, gate metal or fixed charge, and the layer was put at the interface by hand. The potentials have no explicit long-range electrostatics. PET-MAD's energies favour large dipoles more than r²SCAN's do, so it probably exaggerates differences between layers. The slab's free faces can set its gap. The melt's height is fixed by an assumed volume for each oxide, which the added thickness mostly repeats.", "note": "This is one small glass. Its step scatters from glass to glass by 0.6 to 1.2 V, depending on the layer, so only the mean of many is a prediction. A state's shares are as the DFT code divides it among the atoms, and another division would give other shares.", "zero_of_the_shifts": "The blank only adds HfO₂ to HfO₂, which should shift nothing, yet its vacuum step lies 0.26 ± 0.05 V from that of the stack with no layer, for an unknown cause. So the zero of these shifts is unsure by about that much, and those from the blank were mostly more negative than the measured ones.", "threshold_shift_of_all_cells_V": {"mean": -0.471, "standard_error": 0.108, "cells": 128, "mean_from_the_stack_with_no_layer": -0.206}, "r2SCAN": {"vacuum_step_hafnia_less_silica_eV": 0.999, "slab_gap_eV": 2.891, "highest_filled_state_shares": {"O": 0.95, "Si": 0.0, "Hf": 0.05, "P": 0.0, "Zr": 0.0}, "lowest_empty_state_shares": {"O": 0.67, "Si": 0.29, "Hf": 0.0, "P": 0.0, "Zr": 0.04}, "threshold_shift_V": -2.676, "largest_force_left_eV_per_angstrom": 0.088, "dopants": {"P": {"effective_coordination_number": 3.89, "oxygen_bond_angstrom": 1.536, "share_of_its_oxygens_on_Si": 0.09, "share_of_its_oxygens_on_Hf": 0.77}, "Zr": {"effective_coordination_number": 4.4, "oxygen_bond_angstrom": 1.998, "share_of_its_oxygens_on_Si": 0.5, "share_of_its_oxygens_on_Hf": 0.25}}, "Si_O_Si_bridges": 44, "oxygens_on_one_Si": 7, "O_O_bonds": 0}, "structure_from_the_learned_potentials": {"cell_angstrom": [10.5, 10.5, 30.0], "elements": "O O O O Si O O Si Si Si O O Si O O O O Si Si O O O O O Si Si O Si O O O O O Si Si Si O Si Si Si Si O O O O O O Si O O O O O O O O O O Si Si Si O O Si O O Si O O O Si O O O Hf O O Hf O O O Hf O O Hf O Hf Hf O O O O Hf Hf Hf O O O Hf Hf O O O O O O O Hf Hf Hf Hf O O Hf Hf O O O O Hf O O Hf Hf O Hf O Hf O O O Hf O O O O O O Hf O O O O O O O P O O P O Zr P O O O P O O O O O O P P O O Zr O O O", "tags": "010010111110011101101110100110101000000001110010011010100001000001101110212112121222212221121112211222222211111112221111121121121212121222221211111111111111111111111111111", "positions_angstrom": [[6.782, 2.084, 7.384], [9.896, 9.98, 12.658], [2.41, 1.189, 8.181], [6.141, 0.869, 5.144], [0.395, 6.899, 14.376], [6.708, 7.78, 6.412], [7.373, 8.37, 10.532], [10.477, 2.417, 10.793], [10.096, 5.105, 9.644], [6.432, 8.877, 11.803], [3.784, 3.592, 9.772], [4.824, 8.987, 5.265], [7.979, 6.825, 6.83], [4.258, 2.115, 11.728], [4.818, 5.995, 9.877], [8.947, 6.121, 10.198], [10.348, 5.186, 8.066], [2.464, 0.16, 9.557], [8.636, 7.671, 9.786], [9.706, 1.882, 7.786], [1.613, 2.398, 10.636], [7.118, 8.637, 13.225], [9.735, 3.542, 9.926], [5.014, 4.557, 7.581], [5.095, 0.951, 10.902], [10.426, 5.354, 6.45], [1.465, 5.712, 5.998], [1.801, 5.621, 11.852], [2.354, 9.168, 9.002], [2.702, 5.34, 8.276], [0.899, 5.403, 10.545], [10.083, 3.88, 5.894], [9.955, 2.5, 12.267], [9.359, 0.531, 8.621], [7.016, 2.098, 5.771], [4.957, 0.007, 5.872], [5.346, 5.989, 5.322], [6.513, 0.741, 8.241], [1.21, 9.049, 7.904], [5.143, 7.518, 5.932], [9.977, 2.309, 6.24], [9.896, 8.606, 10.337], [1.378, 10.424, 10.821], [2.598, 4.216, 12.152], [9.336, 6.486, 5.955], [7.905, 10.429, 8.259], [3.899, 0.186, 10.193], [2.366, 6.455, 7.149], [0.948, 1.643, 5.905], [5.993, 10.459, 11.79], [6.104, 1.352, 9.691], [7.331, 5.355, 7.02], [9.544, 7.668, 14.154], [8.602, 1.874, 5.431], [5.08, 5.637, 12.524], [1.222, 7.476, 7.694], [6.362, 3.542, 5.371], [3.753, 7.246, 6.795], [2.174, 0.802, 6.585], [4.499, 6.597, 11.369], [5.979, 4.816, 6.301], [10.334, 9.829, 8.18], [5.356, 10.391, 7.47], [4.13, 4.898, 8.897], [1.809, 9.721, 6.557], [2.891, 6.747, 11.526], [3.065, 3.071, 11.11], [3.577, 0.885, 5.764], [9.719, 0.896, 10.222], [5.061, 8.08, 11.552], [10.392, 9.903, 11.182], [8.545, 7.534, 8.15], [7.692, 5.57, 23.029], [0.332, 5.76, 18.727], [2.44, 6.689, 23.326], [3.01, 9.345, 19.903], [0.008, 1.194, 16.176], [9.442, 1.437, 23.327], [0.374, 3.551, 17.071], [7.69, 8.096, 22.837], [1.129, 10.018, 18.177], [4.19, 4.105, 24.426], [4.182, 2.849, 22.843], [5.94, 8.062, 24.789], [2.44, 1.44, 23.328], [7.882, 3.367, 18.211], [5.942, 6.688, 23.321], [4.189, 9.354, 24.424], [2.443, 5.255, 24.856], [2.931, 4.202, 16.942], [1.71, 2.792, 15.158], [0.687, 8.095, 22.84], [4.363, 2.618, 20.638], [5.444, 4.875, 14.271], [6.143, 4.402, 18.276], [5.943, 5.253, 24.85], [0.688, 2.846, 22.845], [5.677, 8.776, 19.347], [9.682, 7.328, 19.264], [5.941, 1.438, 23.326], [9.441, 2.81, 24.798], [2.438, 8.062, 24.796], [5.94, 0.002, 24.853], [2.441, 0.004, 24.854], [4.19, 0.323, 23.034], [7.69, 2.846, 22.842], [6.429, 3.86, 20.253], [9.728, 4.071, 18.671], [7.8, 2.122, 20.173], [0.635, 2.152, 20.713], [4.411, 7.937, 20.589], [1.317, 3.735, 19.661], [8.018, 5.849, 18.92], [0.69, 9.351, 24.425], [7.691, 9.35, 24.423], [9.441, 0.0, 24.854], [0.798, 8.259, 19.946], [9.291, 1.398, 21.293], [5.963, 6.613, 21.181], [6.826, 9.495, 17.963], [4.75, 6.599, 15.28], [7.691, 0.321, 23.036], [2.448, 5.246, 18.855], [7.661, 5.443, 20.877], [9.44, 8.059, 24.792], [9.656, 0.168, 17.847], [2.608, 1.874, 21.217], [7.692, 4.104, 24.422], [5.994, 1.528, 21.118], [9.439, 5.253, 24.852], [6.969, 3.846, 13.643], [0.691, 4.102, 24.429], [4.174, 4.131, 19.305], [5.939, 2.813, 24.794], [9.228, 6.674, 21.145], [0.691, 0.319, 23.035], [0.692, 5.568, 23.036], [2.439, 2.813, 24.799], [9.442, 6.687, 23.323], [4.182, 8.098, 22.84], [9.082, 3.868, 20.587], [4.189, 5.572, 23.035], [9.972, 1.924, 18.92], [7.88, 0.858, 13.947], [9.762, 3.242, 14.936], [7.663, 0.725, 18.693], [4.717, 1.514, 17.477], [4.226, 1.443, 18.902], [5.392, 0.249, 17.024], [0.281, 2.65, 15.893], [10.452, 7.867, 17.265], [8.575, 9.47, 14.298], [5.68, 6.623, 16.502], [5.518, 2.79, 17.204], [6.48, 7.906, 16.604], [3.103, 6.511, 20.263], [3.06, 3.155, 15.9], [6.541, 5.314, 16.182], [4.026, 3.532, 14.782], [3.448, 1.735, 16.488], [1.473, 7.92, 15.209], [5.077, 6.22, 17.865], [0.446, 5.932, 15.744], [1.09, 7.159, 16.572], [1.52, 9.571, 19.614], [8.452, 9.905, 16.309], [2.301, 6.802, 17.391], [8.458, 2.598, 13.593], [0.925, 6.056, 13.12], [0.924, 0.168, 20.465], [8.695, 8.996, 18.77]]}, "structure_after_r2SCAN": {"cell_angstrom": [10.5, 10.5, 30.0], "elements": "O O O O Si O O Si Si Si O O Si O O O O Si Si O O O O O Si Si O Si O O O O O Si Si Si O Si Si Si Si O O O O O O Si O O O O O O O O O O Si Si Si O O Si O O Si O O O Si O O O Hf O O Hf O O O Hf O O Hf O Hf Hf O O O O Hf Hf Hf O O O Hf Hf O O O O O O O Hf Hf Hf Hf O O Hf Hf O O O O Hf O O Hf Hf O Hf O Hf O O O Hf O O O O O O Hf O O O O O O O P O O P O Zr P O O O P O O O O O O P P O O Zr O O O", "tags": "010010111110011101101110100110101000000001110010011010100001000001101110212112121222212221121112211222222211111112221111121121121212121222221211111111111111111111111111111", "positions_angstrom": [[6.782, 2.084, 7.384], [9.995, 9.875, 12.661], [2.41, 1.189, 8.181], [6.141, 0.869, 5.144], [0.617, 6.743, 14.405], [6.708, 7.78, 6.412], [7.448, 8.35, 10.544], [10.592, 2.348, 10.773], [10.174, 5.089, 9.659], [6.539, 8.814, 11.863], [3.838, 3.568, 9.747], [4.824, 8.987, 5.265], [7.979, 6.825, 6.83], [4.335, 2.068, 11.716], [4.84, 5.985, 9.864], [9.009, 6.094, 10.194], [10.348, 5.186, 8.066], [2.495, 0.166, 9.566], [8.688, 7.642, 9.79], [9.706, 1.882, 7.786], [1.727, 2.305, 10.545], [7.285, 8.592, 13.246], [9.855, 3.521, 9.968], [5.014, 4.557, 7.581], [5.153, 0.881, 10.924], [10.426, 5.354, 6.45], [1.465, 5.712, 5.998], [1.88, 5.544, 11.842], [2.373, 9.181, 8.978], [2.702, 5.34, 8.276], [1.011, 5.423, 10.49], [10.083, 3.88, 5.894], [10.163, 2.331, 12.268], [9.359, 0.531, 8.621], [7.016, 2.098, 5.771], [4.957, 0.007, 5.872], [5.346, 5.989, 5.322], [6.513, 0.741, 8.241], [1.21, 9.049, 7.904], [5.143, 7.518, 5.932], [9.977, 2.309, 6.24], [9.968, 8.567, 10.302], [1.426, 10.387, 10.829], [2.629, 4.116, 12.124], [9.336, 6.486, 5.955], [7.905, 10.429, 8.259], [3.942, 0.157, 10.183], [2.366, 6.455, 7.149], [0.948, 1.643, 5.905], [6.048, 10.383, 11.798], [6.141, 1.314, 9.702], [7.331, 5.355, 7.02], [9.797, 7.584, 14.263], [8.602, 1.874, 5.431], [5.278, 5.456, 12.463], [1.222, 7.476, 7.694], [6.362, 3.542, 5.371], [3.753, 7.246, 6.795], [2.174, 0.802, 6.585], [4.627, 6.492, 11.42], [5.979, 4.816, 6.301], [10.334, 9.829, 8.18], [5.356, 10.391, 7.47], [4.13, 4.898, 8.897], [1.809, 9.721, 6.557], [3.022, 6.642, 11.628], [3.149, 3.007, 11.085], [3.577, 0.885, 5.764], [9.768, 0.866, 10.205], [5.192, 7.968, 11.638], [10.458, 9.841, 11.182], [8.545, 7.534, 8.15], [8.449, 5.285, 23.006], [1.02, 5.506, 18.686], [3.197, 6.404, 23.303], [3.736, 9.054, 19.853], [0.644, 0.95, 16.151], [10.199, 1.153, 23.304], [1.091, 3.317, 17.012], [8.447, 7.811, 22.814], [1.843, 9.771, 18.153], [4.947, 3.82, 24.403], [4.939, 2.564, 22.82], [6.698, 7.777, 24.766], [3.197, 1.155, 23.304], [8.606, 3.123, 18.127], [6.699, 6.403, 23.298], [4.947, 9.07, 24.401], [3.2, 4.97, 24.833], [3.639, 3.888, 16.881], [2.397, 2.464, 15.118], [1.444, 7.811, 22.817], [5.113, 2.372, 20.602], [5.927, 4.769, 14.193], [6.881, 4.176, 18.252], [6.701, 4.969, 24.826], [1.446, 2.561, 22.822], [6.397, 8.472, 19.327], [10.387, 7.07, 19.265], [6.698, 1.153, 23.303], [10.198, 2.526, 24.774], [3.195, 7.777, 24.772], [6.698, -0.283, 24.829], [3.199, -0.281, 24.83], [4.947, 0.038, 23.011], [8.447, 2.561, 22.819], [7.152, 3.588, 20.21], [10.432, 3.801, 18.638], [8.532, 1.85, 20.221], [1.404, 1.899, 20.69], [5.134, 7.642, 20.575], [2.057, 3.483, 19.602], [8.684, 5.605, 18.903], [1.447, 9.066, 24.402], [8.448, 9.065, 24.4], [10.198, -0.284, 24.831], [1.502, 8.013, 19.914], [10.058, 1.13, 21.261], [6.683, 6.32, 21.152], [7.543, 9.255, 17.99], [5.397, 6.473, 15.244], [8.448, 0.036, 23.012], [3.155, 4.968, 18.766], [8.386, 5.171, 20.874], [10.197, 7.774, 24.769], [10.361, -0.062, 17.866], [3.367, 1.63, 21.176], [8.449, 3.819, 24.399], [6.725, 1.264, 21.1], [10.197, 4.968, 24.828], [7.493, 3.843, 13.527], [1.448, 3.818, 24.406], [4.908, 3.891, 19.246], [6.697, 2.528, 24.771], [9.971, 6.374, 21.116], [1.448, 0.034, 23.011], [1.45, 5.283, 23.013], [3.196, 2.528, 24.776], [10.2, 6.402, 23.3], [4.939, 7.813, 22.817], [9.797, 3.599, 20.544], [4.947, 5.287, 23.012], [10.724, 1.682, 18.886], [8.168, 0.788, 14.113], [10.462, 2.989, 14.876], [8.396, 0.472, 18.732], [5.482, 1.285, 17.411], [4.988, 1.224, 18.833], [6.163, 0.016, 16.977], [0.961, 2.393, 15.855], [11.115, 7.662, 17.272], [8.786, 9.352, 14.38], [6.388, 6.42, 16.431], [6.255, 2.572, 17.113], [7.208, 7.694, 16.531], [3.826, 6.244, 20.15], [3.758, 2.851, 15.834], [7.196, 5.117, 16.025], [4.669, 3.285, 14.682], [4.21, 1.447, 16.395], [1.883, 7.63, 15.081], [5.799, 5.99, 17.786], [0.761, 5.724, 15.72], [1.624, 6.873, 16.484], [2.252, 9.31, 19.582], [9.032, 9.753, 16.339], [2.891, 6.429, 17.152], [8.871, 2.491, 13.776], [0.937, 5.927, 13.062], [1.688, -0.087, 20.445], [9.395, 8.74, 18.758]]}, "run_times": ["melt and quench of 2 cells with the learned potential PET-MAD, 64 runs (171 atoms): 2,041 to 5,690 s each on 4 vCPUs (AMD EPYC, Intel Xeon).", "r²SCAN relaxation, 128 runs (171 atoms): 149 to 889 s each on 16 vCPUs (AMD EPYC, Intel Xeon).", "HSE06 single point, 4 runs (171 atoms): 454 to 640 s each on 16 vCPUs (AMD EPYC, Intel Xeon)."]}